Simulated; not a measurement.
{"formula": "CaZrO3", "space_group": "P4mm", "property": "band gap under pressure", "method": {"name": "r²SCAN, from cells of slightly less and more volume with the shape and atoms relaxed, at 0 K", "program": "dft", "known_error": "In our tests of r²SCAN on nine mostly stiff crystals without moments, the gap's dE/d ln V was on average 1.0 eV from the measured one and its dE/dP 7 meV per GPa, though a soft crystal's error per GPa can be many times that."}, "notes": ["The remaining notes are on the crystal's structure and ground state.", "The gap in r²SCAN is typically 20 to 30% too narrow, by our tests."], "caution": "Some of these results are doubtful; see the notes after them.", "values": {"gap_slope_with_pressure_meV_per_GPa": -2.1, "gap_slope_with_log_volume_eV": 0.24, "least_direct_gap_slope_with_log_volume_eV": 1.95, "hydrostatic_bulk_modulus_GPa": 117}, "measured": ["Measured on CaZrO3 (Pnma): bulk modulus 154 GPa.", "Measured on CaZrO3 (Pnma): bulk modulus 154 GPa (high-pressure diffraction)."], "structure": {"cell": {"a": 4.046, "c": 4.335}, "sites": [["Ca", "1a", 0, 0, 0], ["Zr", "1b", 0.5, 0.5, 0.6035], ["O", "1b", 0.5, 0.5, 0.1507], ["O", "2c", 0.5, 0, 0.6978]], "relaxed_in": "r²SCAN", "starting_structure": "a guess, made by putting other elements into a known structure and scaling its cell"}, "ground_state": {"method": "r²SCAN", "program": "dft", "energy_above_hull_meV_per_atom": 133, "band_gap_eV": 4.04, "magnetic_order": "none"}, "notes_on_the_results": {"notes": ["With 2% less and more volume (steps of 0.02 in ln V), and the shape and atoms relaxed, the pressure changes by +2.55 and −2.14 GPa, which is a bulk modulus of 117 GPa. Each 1% of volume changes a by 0.20% and c by 0.61%.", "The r²SCAN gap changes by −1 meV when squeezed and by +8 meV when stretched, so dE/d ln V is 0.24 eV and dE/dP is −2.1 meV per GPa. The two sides differ, so that slope is rough.", "The least direct gap changes by −37 meV when squeezed and by +41 meV when stretched, so its dE/d ln V is 1.95 eV and its dE/dP is −16.7 meV per GPa.", "A slope of under 1 eV in the volume is within the method's error, so even its sign is unsure.", "The remaining notes are on the crystal's structure and ground state.", "The crystal's relaxation moved far from the starting structure.", "The crystal lies 133 meV per atom above another structure of this formula, a measured one (COD 1532747) in space group Pnma."]}, "run_times": {"this_property": ["r²SCAN relaxation in a fixed cell, 7 runs (5 atoms, 588 k-points): from 10 s (1 step) to 20 s (5 steps) on 4 vCPUs (Intel Xeon), summing to 1.7 min.", "r²SCAN single point with band energies, 3 runs (5 atoms, 128 k-points, bands at 55 k-points): 7 s each on 4 vCPUs (Intel Xeon), summing to 21 s.", "Together these used 8.3 vCPU-minutes."]}}